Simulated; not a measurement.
{"formula": "Y3MgIn2", "space_group": "Cmmm", "property": "relaxed structure and formation energy", "method": {"name": "r²SCAN", "program": "dft", "known_error": "On alloys and other crystals with few anions or none in our tests, it missed measured formation enthalpies by 0.05 eV per atom and volumes by 1.5% on average. Its competing phases and elements may have used one too. Put on one zero, their energies agreed within 0.13 meV per atom in nine of ten, but about one magnetic run in fifty ended in another state."}, "notes": ["A learned potential took the relaxation's first steps, and DFT finished it. No distortion of lower symmetry was looked for, except any that an order of spins or orbitals brings, so the crystal may be unstable against one.", "The hull is built from a list of measured and predicted phases of these elements, in the same method. Most of those were relaxed by a learned potential and then loosely by DFT, which in a few left the potential's cell as it was.", "In our tests the cohesive energies of 22 transition metals missed by 0.4 eV per atom on average, and a compound carries its elements' errors in proportion.", "The states at the Fermi level are averaged over about 0.1 eV.", "A label such as Y1 counts that element's sites, in the structure's order.", "The formation energy is relative to hcp Y (ferromagnetic in r²SCAN, unlike the real metal; the moments lower that metal by about 40 meV per Y atom), hcp Mg and tetragonal In.", "Our list of phases has no other structure of this formula, so none was compared."], "values": {"formation_energy_eV_per_atom": -0.491, "energy_above_hull_meV_per_atom": 26, "cohesive_energy_eV_per_atom": 3.64, "band_gap_eV": 0.0, "states_at_fermi_level_per_eV_per_atom": 0.6, "unenhanced_sommerfeld_coefficient_mJ_per_K2_per_mol_of_atoms": 1.4, "density_g_per_cm3": 5.4, "volume_Å3_per_atom": 26.67, "magnetic_order": "none", "dimensions_of_bonding": 3, "is_polar": false, "nearest_neighbours_Å": {"Y–In": 3.17, "Y–Mg": 3.25}, "neighbours": {"Y1": "4 In at 3.17 Å, 4 Mg at 3.25 Å and 6 Y (4 at 3.78 and 2 at 3.81 Å)", "Y2": "6 In (4 at 3.26 and 2 at 3.32 Å), 2 Mg at 3.32 Å and 6 Y (2 at 3.66, 2 at 3.78 and 2 at 3.81 Å)", "Mg": "8 Y (4 at 3.25 and 4 at 3.32 Å) and 4 In at 3.66 Å", "In": "8 Y (2 at 3.17, 4 at 3.26 and 2 at 3.32 Å) and 2 Mg at 3.66 Å"}, "shortest_distances_of_other_pairs_Å": {"Mg–Mg": 3.81, "In–In": 3.81}, "lowest_mixture_of_other_formulas": [{"formula": "Y3In2", "space_group": "I4/mcm", "share_of_atoms": 0.417, "formation_energy_eV_per_atom": -0.592, "structure_is_by_analogy": true}, {"formula": "Y2MgIn", "space_group": "Fm-3m", "share_of_atoms": 0.333, "formation_energy_eV_per_atom": -0.419, "structure_is_by_analogy": true}, {"formula": "YMgIn", "space_group": "P-62m", "share_of_atoms": 0.25, "formation_energy_eV_per_atom": -0.524, "structure_is_from": "the Materials Project"}], "energy_above_that_mixture_meV_per_atom": 26}, "structure": {"cell": {"a": 5.272, "b": 15.928, "c": 3.81}, "sites": [["Y", "2a", 0, 0, 0], ["Y", "4i", 0, 0.3297, 0], ["Mg", "2c", 0.5, 0, 0.5], ["In", "4j", 0, 0.159, 0.5]], "relaxed_in": "r²SCAN", "before_relaxation": {"source": "a calculated one from the Alexandria database", "space_group": "Cmmm", "cell": {"a": 5.305, "b": 15.999, "c": 3.782}, "sites": [["Y", "2a", 0, 0, 0], ["Y", "4i", 0, 0.3304, 0], ["Mg", "2c", 0.5, 0, 0.5], ["In", "4j", 0, 0.1599, 0.5]]}}, "notes_on_the_results": {"notes": ["The relaxed crystal is itself among the listed phases, one from Alexandria.", "No lower state came from starting with parallel or opposed spins."]}, "run_times": {"relaxation_and_ground_state": ["The learned potential PET-MAD, first guess at the structure, which DFT may not use (6 atoms): 16 s on 4 vCPUs (AMD EPYC).", "r²SCAN single point, 12 runs: from 6 s (6 atoms, 224 k-points, light settings) to 30 s (6 atoms, 224 k-points, spin-polarised, light settings) on 4 vCPUs (AMD EPYC), summing to 3.3 min.", "r²SCAN relaxation (6 atoms, 240 k-points, 5 steps): 18 s on 4 vCPUs (Intel Xeon).", "r²SCAN single point with band energies (6 atoms, 270 k-points, bands at 236 k-points): 8 s on 16 vCPUs (AMD EPYC).", "Together these used 18 vCPU-minutes."]}}